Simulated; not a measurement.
{"fragment": "CHCCHC", "formula": "C4H2", "face": "Ir(111)", "about": "Part of a network of reactions for the thermal atomic layer deposition of Ir on itself. The slab was cut from the crystal at rev-vdW-DF2's lattice (a = 3.859 Å), and is 11.1 Å thick, with its lowest 67% of atoms held. In rev-vdW-DF2's tests of this slab with Cl, CO and an adatom, a finer k-mesh than the energies' moved an energy of adsorption by up to 0.02 eV (1.0%), a wider cell (where the site was the same) by 0.05 eV (2.3%), and more held layers by 0.06 eV (2.9%), where the percentages are of those energies' mean size.", "method": "Plane-wave PAW DFT. rev-vdW-DF2 made the structures and vibrations, from starts that learned potentials proposed, and r²SCAN+rVV10, optB88-vdW and RPBE are single points on those structures. optB88-vdW is close kin to rev-vdW-DF2, so their agreement shows little, and RPBE has no dispersion, so it binds large fragments too weakly. A star marks what is adsorbed. Each fragment is alone in its cell on a clean face, where a film that grows is crowded and rough. Energies are electronic, with no zero-point energy unless they say so. The slab is Ir96, with its lowest 64 atoms held, in a cell of 1.03 nm² by 27.5 Å, with a dipole correction. Its k-mesh is 2×2 shifted for structures and 3×3 shifted for energies, which are extrapolated from a Gaussian smearing of 0.2 eV. Each energy had a search for lower electronic states. rev-vdW-DF2's also tested for a magnet, and the other methods have spin only where it found one. Free molecules and solids were relaxed in rev-vdW-DF2 too, in cells and meshes of their own, and each method has one cutoff for them and the slab. Atoms count as bonded within 1.22 times the sum of their covalent radii plus 0.1 Å, and hollows of different stacking aren't told apart. Wavenumbers are with the slab held still, so by the reduced mass the stretch of a bond to one of its atoms is too low, by up to about half where that atom is much the lighter.", "search": "The learned potential PET-MAD relaxed 112 starts, which were made by docking it at random sites. It then tried 64 changes to the lowest. Another learned potential relaxed 144 more starts. DFT relaxed 2 of the proposed structures.", "known_errors": ["Against 9 binding energies of H, O and small molecules on Ru, Rh and Ir, derived from measurements, the mean absolute error was 0.33 eV (29% of the mean size) in rev-vdW-DF2, 0.49 (43%) in r²SCAN+rVV10, 0.33 (29%) in optB88-vdW and 0.29 (25%) in RPBE. In rev-vdW-DF2, all of them were too strong. RPBE's error is mostly that of NH₃ and two alkanes, which it binds too weakly or not at all. In rev-vdW-DF2, 7 differences between them of over 0.2 eV (0.61 on average) were 25% off, and 100% had the right sign. So rev-vdW-DF2 missed our pass mark (0.2 eV and 25%, with differences under 50% off and 85% right in sign). Trends between faces are barely tested. No measured case had a halogen, a precursor or a large ligand, or was on Mo or a compound.", "A random 75 early fragments were searched again, about three times as hard and from another seed. In rev-vdW-DF2 that found a state over 0.1 eV lower (3% of a mean formation energy) in 6 of them, by at most 0.8 eV. The larger ones among them had had about 50 to 65 starts on PET-MAD, where later ones have 112."], "first_starts_that_became_something_else_on_PET-MAD": {"[CH]1[C]2[CH][C]12*": 1}, "formation_energy_eV": {"reaction": "4 CH4(g) → CHCCHC* + 7 H2(g)", "rev-vdW-DF2": 4.25, "r²SCAN+rVV10": 4.56, "optB88-vdW": 4.47, "RPBE": 5.68, "range": "1.43 eV, 30% of their mean size (0.31 eV without RPBE)", "signs": "agree"}, "in_rev-vdW-DF2": {"bonded": "C to 3 Ir; C to 1 Ir; C to 2 Ir (×2)", "bonds_to_the_slab_Å": {"C1–Ir(s)": [1.99, 2.0, 2.15], "C2–Ir(s)": [2.22], "C4–Ir(s)": [2.05, 2.19], "C5–Ir(s)": [2.03, 2.26]}, "own_bonds_Å": {"C1–C2": 1.45, "C2–H3": 1.09, "C2–C4": 1.42, "C4–C5": 1.4, "C5–H6": 1.09}, "bader_charge_e": -0.59, "bader_charges_e": {"C1": -0.36, "C2": -0.01, "H3": 0.1, "C4": -0.24, "C5": -0.18, "H6": 0.1}, "work_function_eV": {"clean": 5.75, "with_it": 5.02}, "d_band_centre_of_the_bonded_atoms_when_clean_eV": -2.13, "largest_move_of_a_slab_atom_Å": 0.18, "wavenumbers_cm-1": "240 266 308 405 434 492 518 588 642 755 826 948 1045 1120 1237 1454 3060 3063", "poses_and_their_eV_above_it_on_the_structures_mesh": [["C to 3 Ir; C to 1 Ir; C to 2 Ir (×2)", 0.0], ["C to 3 Ir; C to 1 Ir; C to 2 Ir (×2)", 0.07]], "structure_Å": "C1 0.00 0.00 1.28; C2 0.85 -0.77 2.16; H3 1.44 -0.35 2.97; C4 1.00 -2.11 1.69; C5 1.76 -3.29 1.74; H6 1.78 -4.00 2.57; Ir(s) -1.32 -0.82 0.04; Ir(s) 1.60 -0.78 0.07; Ir(s) 0.15 1.62 0.12; Ir(s) 0.13 -3.18 0.18; Ir(s) 2.95 -3.23 0.10"}, "run_times": ["a search for a fragment's poses with the learned potential PET-MAD (102 atoms): 473 s on 16 vCPUs (AMD EPYC).", "relaxations with a learned potential, and not DFT (102 atoms): 6 s on one shared H100.", "rev-vdW-DF2 relaxation of a slab, 3 runs (96 to 102 atoms): 58 to 207 s each on 16 vCPUs (AMD EPYC).", "rev-vdW-DF2 single point on a slab, with a search for lower electronic states, 3 runs (96 to 102 atoms): 30 to 654 s each on 16 vCPUs (AMD EPYC).", "r²SCAN+rVV10 single point on a slab, with a search for lower electronic states, 2 runs (96 to 102 atoms): 206 to 328 s each on 16 vCPUs (AMD EPYC).", "optB88-vdW single point on a slab, with a search for lower electronic states, 2 runs (96 to 102 atoms): 52 to 104 s each on 16 vCPUs (AMD EPYC).", "RPBE single point on a slab, with a search for lower electronic states, 2 runs (96 to 102 atoms): 39 to 84 s each on 16 vCPUs (AMD EPYC).", "rev-vdW-DF2 force constants of an adsorbate by finite differences in the DFT code (102 atoms): 1,232 s on 16 vCPUs (AMD EPYC)."]}